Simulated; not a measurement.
{"material": "amorphous SiO₂/largely crystalline HfO₂ with an oxide layer of 50% Ba and 50% Y, at 3.6×10¹⁴ cations/cm²", "family": "thinner and thicker dipole layers between amorphous silica and largely crystalline hafnia", "design": {"dopant": "Y", "codopant": "Ba", "share": 50, "cations": 4}, "added_cations_1e14_per_cm2": {"Ba": 1.81, "Y": 1.81}, "method": "Learned potentials made this structure. NEP89 quenched the two films, and PET-MAD relaxed them, and then, with every mass set to 25 u, melted the middle of the stack at 5000 K, held it at 3200 K for 4.5 ps, cooled it to 1400 K in 9 ps and then to 100 K, and relaxed it. r²SCAN at 500 eV (PAW, Γ point, dipole correction) then relaxed it for up to 12 steps, towards 0.12 eV/Å. Atoms tagged 0 stayed where the potentials put them, and those tagged 2 moved as one body. The undoped stacks' and crystalline oxides' values were calculated beforehand in the DFT code, with the same PAW files. A threshold shift is the vacuum step of a blank, which is the same stack with a layer of HfO₂, less this stack's. The blank's layer has as many cations as this one. What HSE06 adds to the blank is taken from a blank with eight. No cell was tested for whether bonds still join the silica to the hafnia.", "check_against_measurements": "At this dose the method failed its check. With La, Al and Y, mean shifts from the blank were 0.165 V off, where predicting no shift gives 0.166, though the three came out in the measured order. From the stack with no layer, which wasn't the check's zero, they were 0.05 V off. The measured values were interpolated or scaled from other doses, and the other elements and quantities are unchecked at this one. No measured shift was compared for Ba. Measured with Y alone, in other stacks: −0.14 V for 0.1 nm of its oxide, and −0.22 V for 0.7 nm (Zheng et al., IEEE Transactions on Electron Devices, 2022).", "limits": "There is no silicon channel, gate metal or fixed charge, and the layer was put at the interface by hand. The potentials have no explicit long-range electrostatics. PET-MAD's energies favour large dipoles more than r²SCAN's do, so it probably exaggerates differences between layers. The slab's free faces can set its gap. The melt's height is fixed by an assumed volume for each oxide, which the added thickness mostly repeats.", "note": "This is one small glass. Its step scatters from glass to glass by 0.6 to 1.2 V, depending on the layer, so only the mean of many is a prediction. A state's shares are as the DFT code divides it among the atoms, and another division would give other shares.", "zero_of_the_shifts": "The blank only adds HfO₂ to HfO₂, which should shift nothing, yet its vacuum step lies 0.21 ± 0.05 V from that of the stack with no layer, for an unknown cause. So the zero of these shifts is unsure by about that much, and those from the blank were mostly more negative than the measured ones.", "threshold_shift_of_all_cells_V": {"mean": -0.535, "standard_error": 0.074, "cells": 128, "mean_from_the_stack_with_no_layer": -0.322}, "r2SCAN": {"vacuum_step_hafnia_less_silica_eV": -1.348, "slab_gap_eV": 3.764, "highest_filled_state_shares": {"Si": 0.02, "O": 0.96, "Hf": 0.01, "Y": 0.0, "Ba": 0.01}, "lowest_empty_state_shares": {"Si": 0.0, "O": 0.4, "Hf": 0.59, "Y": 0.0, "Ba": 0.0}, "threshold_shift_V": 0.027, "largest_force_left_eV_per_angstrom": 0.098, "dopants": {"Ba": {"effective_coordination_number": 5.14, "oxygen_bond_angstrom": 2.66, "share_of_its_oxygens_on_Si": 0.78, "share_of_its_oxygens_on_Hf": 0.56}, "Y": {"effective_coordination_number": 5.45, "oxygen_bond_angstrom": 2.301, "share_of_its_oxygens_on_Si": 0.33, "share_of_its_oxygens_on_Hf": 0.83}}, "Si_O_Si_bridges": 42, "oxygens_on_one_Si": 12, "O_O_bonds": 0}, "structure_from_the_learned_potentials": {"cell_angstrom": [10.5, 10.5, 28.0], "elements": "Si Si O O O O Si Si O Si Si Si O O Si O O O O O Si Si Si O Si Si O O Si Si O Si O O O O O Si Si O O O O O O O O O O O Si O Si O O O Si O O O Si O O O O O O O O Si Si O O O O O Hf Hf Hf O O O Hf O O O O O Hf O Hf O Hf O O O O Hf O O Hf O Hf Hf Hf O O Hf Hf O Hf O O O O O Hf O O O O O Hf Hf Hf O Hf O Hf O O O O O O Hf O O O O O Hf O Hf O Y O O O Y Ba O Ba", "tags": "111011101000100000101010100111110001000011100110010010100101111001100101112111111212122221212121122212221112112222121112212121122211112222221121111111111", "positions_angstrom": [[4.055, 3.057, 12.293], [8.278, 0.879, 9.242], [2.316, 5.777, 9.608], [2.651, 1.291, 7.213], [1.7, 0.166, 10.337], [10.471, 9.204, 11.761], [4.358, 8.389, 12.304], [8.625, 1.405, 6.104], [8.236, 7.998, 12.643], [2.862, 2.906, 7.144], [1.826, 6.92, 8.497], [10.411, 3.842, 6.054], [4.063, 9.177, 13.658], [6.499, 3.457, 7.377], [7.624, 4.631, 7.421], [4.256, 3.054, 6.222], [7.015, 5.874, 6.597], [8.949, 10.359, 5.681], [5.878, 8.718, 11.817], [7.37, 8.236, 5.556], [0.253, 0.153, 11.108], [3.783, 0.12, 7.251], [3.556, 4.656, 9.735], [3.461, 9.398, 6.22], [7.147, 7.8, 11.508], [7.291, 8.768, 8.762], [8.755, 1.414, 7.747], [9.077, 5.63, 18.315], [9.864, 8.032, 12.708], [6.71, 5.013, 10.245], [0.325, 1.321, 12.242], [3.972, 5.607, 13.544], [2.096, 7.242, 5.35], [6.136, 8.044, 7.872], [7.091, 1.838, 5.618], [4.78, 4.212, 13.183], [9.135, 4.276, 6.967], [0.604, 6.722, 5.838], [6.324, 7.329, 6.408], [3.176, 3.6, 8.602], [5.203, 2.151, 11.591], [2.948, 2.196, 13.081], [7.615, 1.82, 10.36], [7.843, 4.937, 8.985], [9.776, 2.42, 5.472], [7.846, 8.18, 10.111], [1.595, 8.343, 9.211], [1.421, 3.504, 6.637], [3.222, 7.095, 7.673], [6.733, 6.296, 11.193], [3.409, 7.758, 6.195], [8.639, 8.682, 7.803], [9.847, 3.117, 15.627], [4.869, 7.239, 5.686], [3.412, 8.814, 11.062], [10.0, 7.893, 5.573], [8.78, 8.806, 6.154], [3.213, 3.887, 11.124], [7.026, 10.352, 9.01], [4.237, 6.772, 12.435], [6.839, 2.357, 11.691], [7.218, 7.239, 16.844], [5.468, 0.62, 16.36], [5.224, 0.85, 7.026], [3.758, 9.966, 8.712], [7.52, 0.932, 17.75], [5.149, 4.978, 9.665], [0.204, 5.249, 5.217], [0.657, 6.54, 7.455], [2.647, 9.463, 9.823], [5.748, 2.313, 6.505], [9.64, 0.374, 9.945], [0.358, 3.728, 16.766], [4.964, 8.489, 17.025], [7.888, 2.513, 22.777], [1.351, 10.313, 14.658], [7.045, 9.161, 17.318], [4.637, 4.378, 18.745], [5.387, 6.511, 16.672], [6.37, 5.59, 19.116], [8.308, 3.497, 16.07], [2.638, 6.018, 22.771], [10.091, 7.664, 18.649], [10.329, 2.516, 22.72], [0.198, 0.532, 17.565], [7.89, 6.012, 22.772], [2.631, 9.517, 22.775], [10.283, 7.769, 20.763], [9.034, 7.765, 22.35], [5.752, 4.436, 17.022], [6.447, 9.513, 21.25], [8.104, 9.881, 15.697], [9.035, 0.762, 22.352], [1.25, 8.928, 19.064], [7.56, 4.26, 20.96], [1.031, 6.064, 19.081], [8.733, 9.249, 18.689], [3.781, 0.764, 22.35], [5.033, 0.763, 20.765], [7.562, 0.761, 20.964], [1.278, 1.685, 14.018], [5.034, 7.762, 20.763], [3.781, 7.766, 22.347], [3.784, 4.265, 22.352], [10.164, 9.756, 15.687], [6.091, 9.741, 19.078], [0.123, 3.541, 14.254], [1.198, 6.018, 21.244], [9.197, 0.825, 18.805], [10.117, 8.419, 14.252], [6.448, 6.012, 21.249], [7.561, 7.764, 20.962], [5.033, 4.264, 20.767], [10.285, 0.764, 20.764], [2.424, 8.287, 16.523], [10.33, 6.017, 22.717], [2.11, 1.452, 17.773], [6.256, 2.801, 19.089], [3.796, 2.566, 18.342], [2.311, 7.769, 20.956], [2.313, 0.768, 20.959], [2.418, 1.691, 15.892], [6.447, 2.51, 21.25], [7.57, 4.256, 18.065], [1.195, 9.518, 21.245], [1.172, 2.607, 19.171], [5.371, 1.008, 18.369], [10.325, 9.518, 22.72], [1.198, 2.517, 21.247], [2.636, 2.517, 22.776], [8.988, 2.918, 18.776], [4.566, 6.192, 14.95], [10.289, 8.1, 16.797], [3.41, 10.422, 18.105], [5.072, 9.513, 22.718], [9.035, 4.262, 22.348], [5.078, 2.513, 22.724], [5.08, 6.017, 22.723], [7.883, 9.514, 22.783], [2.312, 4.266, 20.96], [10.491, 6.593, 12.48], [0.097, 4.286, 18.676], [10.284, 4.263, 20.762], [3.086, 8.298, 18.269], [3.859, 6.2, 18.126], [3.564, 9.954, 15.515], [9.783, 1.488, 15.309], [2.427, 5.236, 13.576], [7.304, 1.855, 13.142], [7.343, 1.416, 15.263], [0.583, 4.408, 11.749], [7.105, 3.934, 11.372], [0.91, 6.294, 15.132]]}, "structure_after_r2SCAN": {"cell_angstrom": [10.5, 10.5, 28.0], "elements": "Si Si O O O O Si Si O Si Si Si O O Si O O O O O Si Si Si O Si Si O O Si Si O Si O O O O O Si Si O O O O O O O O O O O Si O Si O O O Si O O O Si O O O O O O O O Si Si O O O O O Hf Hf Hf O O O Hf O O O O O Hf O Hf O Hf O O O O Hf O O Hf O Hf Hf Hf O O Hf Hf O Hf O O O O O Hf O O O O O Hf Hf Hf O Hf O Hf O O O O O O Hf O O O O O Hf O Hf O Y O O O Y Ba O Ba", "tags": "111011101000100000101010100111110001000011100110010010100101111001100101112111111212122221212121122212221112112222121112212121122211112222221121111111111", "positions_angstrom": [[4.025, 3.077, 12.274], [8.256, 0.898, 9.228], [2.308, 5.78, 9.598], [2.651, 1.291, 7.213], [1.673, 0.189, 10.282], [10.445, 9.231, 11.7], [4.313, 8.376, 12.261], [8.625, 1.405, 6.104], [8.184, 8.088, 12.639], [2.862, 2.906, 7.144], [1.826, 6.92, 8.497], [10.411, 3.842, 6.054], [4.027, 9.141, 13.626], [6.499, 3.457, 7.377], [7.624, 4.631, 7.421], [4.256, 3.054, 6.222], [7.015, 5.874, 6.597], [8.949, 10.359, 5.681], [5.82, 8.719, 11.743], [7.37, 8.236, 5.556], [0.242, 0.186, 11.078], [3.783, 0.12, 7.251], [3.555, 4.67, 9.722], [3.461, 9.398, 6.22], [7.12, 7.827, 11.491], [7.291, 8.768, 8.762], [8.755, 1.414, 7.747], [8.985, 5.709, 18.216], [9.816, 8.091, 12.668], [6.697, 5.033, 10.238], [0.323, 1.35, 12.208], [3.932, 5.627, 13.509], [2.096, 7.242, 5.35], [6.136, 8.044, 7.872], [7.091, 1.838, 5.618], [4.744, 4.227, 13.17], [9.135, 4.276, 6.967], [0.604, 6.722, 5.838], [6.324, 7.329, 6.408], [3.176, 3.6, 8.602], [5.16, 2.171, 11.554], [2.934, 2.206, 13.069], [7.55, 1.882, 10.279], [7.843, 4.937, 8.985], [9.776, 2.42, 5.472], [7.852, 8.183, 10.106], [1.58, 8.354, 9.178], [1.421, 3.504, 6.637], [3.222, 7.095, 7.673], [6.75, 6.308, 11.192], [3.409, 7.758, 6.195], [8.639, 8.682, 7.803], [9.747, 3.198, 15.514], [4.869, 7.239, 5.686], [3.341, 8.814, 11.05], [10.0, 7.893, 5.573], [8.78, 8.806, 6.154], [3.196, 3.912, 11.107], [7.026, 10.352, 9.01], [4.2, 6.756, 12.364], [6.794, 2.371, 11.635], [7.161, 7.315, 16.737], [5.401, 0.614, 16.265], [5.224, 0.85, 7.026], [3.758, 9.966, 8.712], [7.418, 1.018, 17.651], [5.141, 5.014, 9.646], [0.204, 5.249, 5.217], [0.657, 6.54, 7.455], [2.621, 9.477, 9.797], [5.748, 2.313, 6.505], [9.61, 0.431, 9.948], [0.236, 3.846, 16.648], [4.878, 8.515, 16.997], [7.791, 2.604, 22.66], [1.31, 10.398, 14.623], [6.955, 9.229, 17.214], [4.538, 4.417, 18.631], [5.335, 6.567, 16.612], [6.27, 5.671, 18.989], [8.207, 3.557, 15.959], [2.541, 6.109, 22.654], [9.974, 7.743, 18.55], [10.233, 2.607, 22.603], [0.091, 0.608, 17.484], [7.793, 6.103, 22.655], [2.534, 9.608, 22.658], [10.186, 7.86, 20.646], [8.938, 7.856, 22.233], [5.664, 4.48, 16.928], [6.351, 9.604, 21.133], [8.039, 9.952, 15.624], [8.938, 0.853, 22.235], [1.158, 9.016, 18.959], [7.464, 4.351, 20.843], [0.945, 6.154, 18.965], [8.626, 9.332, 18.6], [3.685, 0.856, 22.233], [4.937, 0.854, 20.648], [7.466, 0.852, 20.847], [1.23, 1.767, 13.987], [4.937, 7.854, 20.646], [3.685, 7.857, 22.23], [3.687, 4.356, 22.234], [10.1, 9.844, 15.62], [6.017, 9.821, 18.983], [0.04, 3.605, 14.148], [1.101, 6.109, 21.127], [9.089, 0.909, 18.712], [10.095, 8.506, 14.193], [6.351, 6.103, 21.132], [7.465, 7.856, 20.845], [4.937, 4.355, 20.65], [10.188, 0.856, 20.647], [2.348, 8.301, 16.431], [10.234, 6.108, 22.6], [2.03, 1.475, 17.73], [6.165, 2.88, 18.986], [3.703, 2.595, 18.271], [2.215, 7.86, 20.839], [2.216, 0.859, 20.841], [2.334, 1.776, 15.869], [6.35, 2.602, 21.133], [7.482, 4.322, 17.966], [1.098, 9.609, 21.128], [1.08, 2.702, 19.059], [5.285, 1.066, 18.272], [10.229, 9.609, 22.602], [1.102, 2.608, 21.13], [2.54, 2.608, 22.659], [8.9, 3.0, 18.681], [4.542, 6.246, 14.885], [10.216, 8.191, 16.718], [3.336, 10.445, 18.007], [4.976, 9.604, 22.6], [8.938, 4.353, 22.23], [4.982, 2.604, 22.607], [4.984, 6.108, 22.606], [7.786, 9.605, 22.666], [2.216, 4.358, 20.843], [10.412, 6.639, 12.449], [0.012, 4.378, 18.559], [10.188, 4.354, 20.644], [2.986, 8.316, 18.182], [3.754, 6.225, 18.031], [3.486, 9.983, 15.448], [9.71, 1.565, 15.227], [2.389, 5.254, 13.546], [7.283, 1.848, 13.064], [7.263, 1.468, 15.188], [0.569, 4.484, 11.671], [7.05, 3.955, 11.37], [0.836, 6.353, 15.081]]}, "run_times": ["melt and quench of 2 cells with the learned potential PET-MAD, 64 runs (153 atoms): 1,870 to 5,090 s each on 4 vCPUs (AMD EPYC, Intel Xeon).", "r²SCAN relaxation, 128 runs (153 atoms): 103 to 1,250 s each on 16 vCPUs (AMD EPYC, Intel Xeon).", "HSE06 single point, 4 runs (153 atoms): 381 to 768 s each on 16 vCPUs (AMD EPYC, Intel Xeon)."]}